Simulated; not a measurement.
{"formula": "C5H13ClN2O2", "space_group": "P2_1", "property": "orbital make-up of the electronic states", "method": {"name": "r²SCAN+rVV10, with Löwdin's projections of the states", "program": "our DFT code", "known_error": "In our tests on 61 crystals, our DFT code and VASP agreed within 0.05 eV on a centre and 1 point on a share nine times in ten, but another choice of orbitals often changes a share by 10 to 60% of itself, and typically moves a centre by 0.1 eV, or by 0.3 for an early metal's d and 0.7 for a metal's p."}, "notes": ["Our DFT code projects the states on free atoms' orbitals, made orthogonal by Löwdin's method, and our own script averages over energy, so counts and shares are approximate.", "A shell's centre is the mean energy of the middle 80% of its filled states, over all its element's atoms, and its marks are the means around their 10% and 90% points. Its count includes its share of the bonds, so a formally empty shell has one too.", "What a shell has below the lowest energy that is counted, as in the 2s bands of N, O and F, is left out, so its count can be short.", "Energies are from the valence-band top, and states are counted down to −12 eV. A shell may have gaps between its marks, so its centre is a mean and needn't be a level. Weight in a distant band can pull a mark far out, and the centre too.", "The shares of the highest filled and the lowest empty state are means over any states that are degenerate with them. Those within 0.3 eV can differ, since a flatter band nearby can outweigh that state.", "The rest of the states lies in shells that aren't named, such as most elements' outer s, or in no orbital, as between the atoms.", "The remaining notes are on the crystal's structure and ground state.", "In a crystal of molecules, the gap in r²SCAN+rVV10 was typically 35 to 45% narrower than by G₀W₀ in our tests."], "values": {"filled_shells": {"C 2p": {"electrons_per_atom": 2.7, "centre_eV": -4.52, "lower_mark_eV": -8.5, "upper_mark_eV": -2.1}, "H 1s": {"electrons_per_atom": 0.6, "centre_eV": -5.38, "lower_mark_eV": -9.3, "upper_mark_eV": -2.2}, "O 2p": {"electrons_per_atom": 4.7, "centre_eV": -2.37, "lower_mark_eV": -6.4, "upper_mark_eV": -0.1}, "N 2p": {"electrons_per_atom": 3.9, "centre_eV": -6.92, "lower_mark_eV": -8.9, "upper_mark_eV": -3.6}, "Cl 3p": {"electrons_per_atom": 5.7, "centre_eV": -0.39, "lower_mark_eV": -0.9, "upper_mark_eV": -0.1}}, "shares_within_0.3_eV_of_the_valence_band_top_percent": {"O 2p": 45, "Cl 3p": 40, "C 2p": 7, "N 2p": 3, "H 1s": 2, "the rest": 2}, "shares_within_0.3_eV_of_the_conduction_band_bottom_percent": {"C 2p": 49, "O 2p": 31, "H 1s": 7, "N 2p": 2, "the rest": 11}, "shares_of_the_highest_filled_state_percent": {"O 2p": 50, "Cl 3p": 33, "C 2p": 9, "N 2p": 4, "H 1s": 3, "the rest": 2}, "shares_of_the_lowest_empty_state_percent": {"C 2p": 49, "O 2p": 27, "H 1s": 8, "N 2p": 3, "the rest": 12}}, "structure": {"cell": {"a": 4.952, "b": 7.889, "c": 9.883, "beta": 96.97}, "sites": [["C", "2a", 0.0234, 0, 0.2423], ["C", "2a", 0.076, 0.2134, 0.5022], ["C", "2a", 0.1374, 0.8447, 0.1794], ["C", "2a", 0.1614, 0.274, 0.366], ["C", "2a", 0.2531, 0.1225, 0.287], ["H", "2a", 0.0082, 0.8394, 0.6933], ["H", "2a", 0.0083, 0.6089, 0.1083], ["H", "2a", 0.079, 0.4618, 0.6707], ["H", "2a", 0.13, 0.5608, 0.8311], ["H", "2a", 0.1647, 0.1834, 0.7667], ["H", "2a", 0.2275, 0.2616, 0.9271], ["H", "2a", 0.2244, 0.8749, 0.086], ["H", "2a", 0.2948, 0.7855, 0.2509], ["H", "2a", 0.3367, 0.5063, 0.4347], ["H", "2a", 0.341, 0.1702, 0.198], ["H", "2a", 0.4165, 0.0575, 0.3516], ["H", "2a", 0.4424, 0.8364, 0.5559], ["H", "2a", 0.4446, 0.4299, 0.2941], ["O", "2a", 0.1755, 0.6925, 0.4936], ["O", "2a", 0.2616, 0.1825, 0.5966], ["N", "2a", 0.0785, 0.2153, 0.8544], ["N", "2a", 0.3917, 0.3953, 0.3888], ["Cl", "2a", 0.403, 0.468, 0.0772]], "relaxed_in": "r²SCAN+rVV10", "starting_structure": "a measured one from the Crystallography Open Database"}, "ground_state": {"method": "r²SCAN+rVV10", "program": "our DFT code", "energy_above_hull_meV_per_atom": 81, "magnetic_order": "none"}, "run_times": {"this_property": ["Our DFT code, r²SCAN+rVV10 single point with density of states (46 atoms, 60 k-points, 462-point k-mesh for the density of states): 90 s on 16 vCPUs (AMD EPYC)."]}}